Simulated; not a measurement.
{"formula": "CsPb(CO3)F", "space_group": "P-6m2", "property": "spin–orbit splittings at the band edges", "method": {"name": "r²SCAN with spin–orbit coupling", "program": "dft", "known_error": "In our tests on 11 semiconductors with no atom heavier than tellurium, r²SCAN's split-off energies were typically 5% under the measured ones (in Carrier and Wei, arXiv:cond-mat/0403409), while its gaps are usually too narrow, and its spin splittings have had only one test against measurement (Sakano et al., arXiv:1205.3005)."}, "notes": ["The bands, and so the gap, were made self-consistent with spin–orbit coupling, with no atom moved.", "The remaining notes are on the crystal's structure and ground state.", "The gap in r²SCAN is typically 20 to 30% too narrow, by our tests.", "With spin–orbit coupling a gap in r²SCAN is usually too narrow, so it needn't be nearer the real one than the gap without."], "values": {"r²SCAN_gap_without_the_coupling_eV": 3.98, "r²SCAN_gap_with_the_coupling_eV": 3.27, "valence_top_at": "H", "conduction_bottom_at": "H", "valence_spin_splitting_meV": 11, "conduction_spin_splitting_meV": 320}, "measured": ["Measured: band gap 4.1 eV (experimental value quoted from Tran et al. 2014)."], "structure": {"cell": {"a": 5.414, "c": 4.985}, "sites": [["Cs", "1a", 0, 0, 0], ["Pb", "1d", "1/3", "2/3", 0.5], ["C", "1f", "2/3", "1/3", 0.5], ["O", "3k", 0.8041, 0.1959, 0.5], ["F", "1c", "1/3", "2/3", 0]], "relaxed_in": "r²SCAN", "starting_structure": "a measured one from the Crystallography Open Database"}, "ground_state": {"method": "r²SCAN", "program": "dft", "energy_above_hull_meV_per_atom": 0, "magnetic_order": "none"}, "notes_on_the_results": {"notes": ["Without the coupling, neither edge is a threefold level that lies clear of the other bands, so no split-off energy is given.", "Spins at the valence edge: the band's two branches lie 11 meV apart, with their spins along [0 0 1]. The edge is a valley away from the k-points at which time reversal makes them meet, so it has no linear coefficient. Of such points the band comes nearest to the edge at L, 163 meV lower, near which its branches part by 2αk, with α of 0.10 eV Å along [0 0 1] and next to nothing across it.", "Spins at the conduction edge: the band's two branches lie 323 meV apart, with their spins along [0 0 1]. The edge is a valley away from the k-points at which time reversal makes them meet, so it has no linear coefficient. Of such points the band comes nearest to the edge at L, 135 meV higher, near which its branches part by 2αk, with α of 0.60 eV Å along [0 1 0], 0.56 along [0 0 1], and next to nothing at right angles to both."]}, "run_times": {"this_property": ["r²SCAN+SOC single point with band energies (7 atoms, 5×5×5 k-mesh, with a search for the band edges over many further k-points): 11 s on 16 vCPUs (AMD EPYC)."]}}